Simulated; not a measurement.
{"formula": "Fe2TiGe", "space_group": "P4/mmm", "property": "optical response and colour of a metal", "method": {"name": "r²SCAN", "program": "dft", "known_error": "In our tests on 21 metals, its reflectance near 633 nm missed the measured one by 4 percentage points in the median, but by 19 to 28 in copper, TiN and AuAl₂, and in an earlier test by 38 in VN."}, "notes": ["The spectrum is that of independent particles, without local fields or spin–orbit coupling. The free electrons' damping isn't calculated, but taken as 0.1 eV. The transitions between bands are smeared by 0.1 eV, and their lifetimes, which would smooth peaks and dips, are left out.", "A reflectance is a flat surface's at normal incidence, and the colour is that of its mirror reflection in daylight. They and ε are means over polarisations. The film is free-standing and has that mean ε, and the sunlight is AM1.5G. The sphere is far smaller than the wavelength, and a value for a range is a mean over photon energy.", "These are the figures of the magnetic order that is given, and can change much with that order. The plasma energy and colour can be far off if the moments are false.", "The lowest plasmon is taken as the first energy at which ε₁ rises through zero with an ε₂ under 2, or under 5 if that zero is sharp. The strongest peak of energy loss can lie far higher. Over 8 eV ε₁ often grazes zero, so the plasmon can be many eV wide, and another zero could have counted. Its energy hasn't been tested against measurement.", "The remaining notes are on the crystal's structure and ground state.", "r²SCAN puts the magnetic metals Cr, Fe and Co too low in energy beside many of their compounds, so one that has been made can seem unstable, most of all where that element is among its competing phases.", "r²SCAN can give a metal moments that are too large, or that the real one lacks, and can choose the wrong order."], "caution": "The crystal's structure or ground state is in some doubt; see the notes after the results.", "structure": {"cell": {"a": 3.73, "c": 3.888}, "sites": [["Fe", "2e", 0, 0.5, 0.5], ["Ti", "1a", 0, 0, 0], ["Ge", "1c", 0.5, 0.5, 0]], "relaxed_in": "r²SCAN", "starting_structure": "a calculated one from the Open Quantum Materials Database"}, "values": {"unscreened_plasma_energy_of_free_electrons_eV": 4.31, "least_unscreened_plasma_energy_over_polarisations_eV": 3.93, "polarisation_of_plasmon_and_onset": "along c", "lowest_plasmon_eV": 18.35, "interband_onset_eV": null, "reflectance_percent": {"450 nm": 52, "550 nm": 53, "633 nm": 53, "650 nm": 53}, "permittivity_at_633_nm": {"ε1": 1.4, "ε2": 21}, "interband_ε2": {"0.5 eV": 34, "0.75 eV": 49, "1 eV": 42, "1.25 eV": 32, "1.5 eV": 27, "2 eV": 21, "3 eV": 14, "5 eV": 9.7}, "colour_CIELAB": {"L*": 78, "a*": 1, "b*": 2, "C*": 2}, "sunlight_absorbed_by_an_opaque_piece_percent": 42, "daylight_through_a_10_nm_film_percent": 24, "width_of_hyperbolic_range_eV": 0.0, "absorption_of_a_small_sphere_in_water_um2_per_um3": {"400 to 700 nm": 15, "700 to 1350 nm": 5.1}, "mean_interband_ε2_from_800_to_2500_nm": 38}, "ground_state": {"method": "r²SCAN", "program": "dft", "energy_above_hull_meV_per_atom": 127, "magnetic_order": "ferrimagnetic"}, "notes_on_the_results": {"notes": ["The free electrons' plasma energy is 4.31 eV (3.9 across c and 5.0 along c). The plasmon is given for light polarised along c, where the crystal conducts best. That polarisation's ε₁ first rises through zero at 2.87 eV, but with an ε₂ of 11 that is too damped to count as a plasmon. The lowest zero that is sharp, or has little loss, is the plasmon at 18.35 eV.", "Up to 8 eV, the mean ε₂ of the transitions between bands has a local peak of 49 at 0.8 eV. For light polarised along c, the ε₂ of the transitions between bands is already over 1 at 0.3 eV, the lowest energy that is looked at, so no onset is given. A clear window, in which it stays under 1 just above the plasmon, is looked for only where the plasmon lies under 5 eV.", "At 633 nm, by axis, ε is 3.5 + 19i across c and −3.0 + 24i along c. Depending on the polarisation, it reflects 51% across c and 59% along c, a contrast of 8 points.", "The absorption of a small sphere of it in water has no strong, clear peak between 0.5 and 5 eV, but rises to 53 μm² per μm³ by 5 eV. The sphere's plasmon needs ε₁ near −3.5 and a small ε₂.", "From 1.71 eV to 2.72 eV, ε₁ is negative for one polarisation and positive for another, and that is the widest of several such stretches. But to count as hyperbolic it has to be larger in size than ε₂ in both, and no such range is 0.05 eV wide. Within that stretch it comes nearest at 2.52 eV, where ε is 5.0 + 18i across c and −3.8 + 12i along c.", "The remaining notes are on the crystal's structure and ground state.", "The crystal's relaxation moved far from the starting structure.", "Another structure of this formula, one from the Materials Project in space group Fm-3m, lies 32 meV per atom below the crystal."]}, "run_times": {"this_property": ["r²SCAN single point with independent-particle optics (4 atoms, 3,920 k-points, 1,960-point k-mesh for the optics, 65 bands, k·p interpolation between the k-points, spin-polarised): 50 s on 4 vCPUs (AMD EPYC)."]}}